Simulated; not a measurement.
{"formula": "SrCo2SbF8", "space_group": "P-1", "property": "electric field gradients and quadrupole couplings", "method": {"name": "r²SCAN+U (U = 2.3 eV on Co)", "program": "dft", "known_error": "In our tests on 74 crystals, none a known magnet or with a U, 83 quadrupole couplings lay typically 10% from the measured ones, but small ones can be far off, and in four salts with nearly degenerate d orbitals Fe's Mössbauer splittings were mostly 1.6 to 3 times too large."}, "notes": ["The gradients are for atoms at rest. Vzz is the tensor's principal value of largest size. A coupling is the size of eQVzz/h, for the isotope's tabulated quadrupole moment Q (Stone, IAEA, INDC(NDS)-0833, 2021). A site's number counts its element's sites in the structure's order.", "Spin–orbit coupling is left out, which can move the gradients at and beside Sb. In our tests it moved some heavy elements' by next to nothing, and Bi's in Bi₂Se₃ by over half.", "The gradients are those of the magnetic state, whose order, uneven filling of the orbitals or slight distortion can give a site a gradient or an asymmetry that the structure's symmetry forbids. Where it makes a site's atoms differ, the largest is given. An NQR line leaves out the hyperfine field of that order, which would split it.", "The remaining notes are on the crystal's structure and ground state.", "r²SCAN+U can choose the wrong magnetic order, or give one to a crystal that really has none."], "caution": "Some of these results are doubtful; see the notes after them.", "structure": {"cell": {"a": 4.02, "b": 5.385, "c": 7.757, "alpha": 83.99, "beta": 88.63, "gamma": 83.01}, "sites": [["Sr", "1a", 0, 0, 0], ["Co", "2i", 0.4627, 0.4656, 0.2243], ["Sb", "1b", 0, 0, 0.5], ["F", "2i", 0.0586, 0.7308, 0.7568], ["F", "2i", 0.0877, 0.752, 0.2844], ["F", "2i", 0.443, 0.2386, 0.4618], ["F", "2i", 0.4517, 0.2693, 0.9901]], "relaxed_in": "r²SCAN+U (U = 2.3 eV on Co)", "starting_structure": "a calculated one from the Alexandria database"}, "values": {"sites": {"Sr": {"Vzz_1e21_V_per_m2": -1.97, "asymmetry": 0.21, "isotope": "87Sr", "quadrupole_coupling_size_MHz": 14.5, "highest_NQR_line_MHz": 2.41}, "Co": {"Vzz_1e21_V_per_m2": -3.78, "asymmetry": 0.89, "isotope": "59Co", "quadrupole_coupling_size_MHz": 38.4, "highest_NQR_line_MHz": 7.53}, "Sb": {"Vzz_1e21_V_per_m2": 4.53, "asymmetry": 0.92, "Vzz_axis": "at 69° to its shortest bond (to F)", "isotope": "121Sb", "quadrupole_coupling_size_MHz": 59.5, "highest_NQR_line_MHz": 15.9}, "F1": {"Vzz_1e21_V_per_m2": -3.98, "asymmetry": 0.93}, "F2": {"Vzz_1e21_V_per_m2": 7.21, "asymmetry": 0.41}, "F3": {"Vzz_1e21_V_per_m2": -4.64, "asymmetry": 0.65}, "F4": {"Vzz_1e21_V_per_m2": 3.68, "asymmetry": 0.59}}}, "ground_state": {"method": "r²SCAN+U", "program": "dft", "energy_above_hull_meV_per_atom": 281, "magnetic_order": "ferromagnetic", "kind_of_order_is_decided_in_this_method": false}, "notes_on_the_results": {"notes": ["By Löwdin's projections, Sb's p orbital along the axis of Vzz holds 0.43 electrons, and the two across it 0.44 each on average. These counts move charge from anions to cations, so they compare only between sites with like neighbours, and to about 0.03 electron. In our tests an imbalance of under 0.2 electron followed the gradient poorly.", "At Sr, Co, F1, F2, F3 and F4, a coarser mesh of k-points may change the gradient by up to a quarter, or by 0.04 × 10²¹ V/m² where it is small.", "Where the asymmetry is near 1, Vzz's sign and axis say little.", "The remaining notes are on the crystal's structure and ground state.", "The magnetic order is undecided, since the lowest states are too close to rank with confidence.", "The electrons with a U may settle in several states, and this is the lowest that a search found in this cell.", "The ground state's Fermi level lies about 0.2 eV above a gap of about 1.9 eV, with 1 electron between them for every 12 atoms, and about 0.2 eV below a gap of about 0.4 eV, with 1 hole between them for every 12 atoms.", "The crystal comes out as a metal with its U, which suits insulators: a U favours moments, and an order of charges or orbitals that would open a gap can be missed."]}, "run_times": {"this_property": ["r²SCAN+U single point with electric field gradients, 2 runs (12 atoms, spin-polarised): 93 s (540 k-points) and 6.5 min (1,152 k-points) on 16 vCPUs.", "r²SCAN+U single point (12 atoms, 720 k-points, spin-polarised): 2.5 min on 16 vCPUs (AMD EPYC).", "Together these used 2.8 vCPU-hours."]}}